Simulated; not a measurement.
{"formula": "BaScF5", "space_group": "C2/c", "property": "Seebeck coefficient against doping and temperature", "of": {"carriers": "electrons"}, "method": {"name": "Boltzmann equation at a constant relaxation time, on r²SCAN's bands with spin–orbit coupling", "program": "The DFT code and BoltzTraP2 26.3.1", "known_error": "In our only tests with gaps over 1 eV in r²SCAN, on three oxides and TiCoSb, whose gaps reach 2.2 eV, it fell short of all 14 measured coefficients, typically by a third."}, "notes": ["BoltzTraP2 interpolated the bands from 84 k-points that symmetry leaves distinct, and misses further points near the edges by about 2 meV.", "Each mass is that of one parabolic band with as many electrons and the same conductivity or Seebeck coefficient.", "The values without an axis are for grains of all orientations side by side. In so low a symmetry the axes are the conductivity's principal ones, which are found anew at each doping and temperature.", "While one sign of carrier conducts, the coefficient depends on how the relaxation time changes with energy, and not on its length. The second set of values has scattering in proportion to the density of states, which in doped crystals missed measurements by more, nearly always falling short, and sometimes had the wrong sign.", "Doping only moves the Fermi level in the static crystal's bands, which is crude at 10²¹ per cm³. Phonon drag and polarons are left out, and whether the crystal can be so doped or so heated isn't calculated.", "The remaining notes are on the crystal's structure and ground state.", "The gap of a halide in r²SCAN is typically 25 to 35% too narrow, by our tests."], "caution": "Some of these results are doubtful; see the notes after them.", "values": {"net_doping_per_cm3": [1e+18, 1e+19, 1e+20, 1e+21], "seebeck_coefficient_microvolt_per_K": {"300 K": [-788, -590, -392, -196], "600 K": [-834, -636, -437, -237], "900 K": [-852, -654, -455, -254]}, "seebeck_coefficient_with_scattering_by_density_of_states_microvolt_per_K": {"300 K": [-757, -558, -361, -171], "600 K": [-824, -626, -428, -230], "900 K": [-850, -652, -453, -254]}, "seebeck_coefficient_by_axis_microvolt_per_K": {"best conducting": {"300 K": [-796, -597, -399, -202], "600 K": [-835, -637, -438, -238], "900 K": [-855, -657, -458, -258]}, "second": {"300 K": [-829, -630, -432, -234], "600 K": [-857, -659, -460, -258], "900 K": [-864, -665, -466, -265]}, "third": {"300 K": [-725, -526, -327, -123], "600 K": [-767, -569, -370, -166], "900 K": [-792, -594, -395, -192]}}, "conductivity_over_relaxation_time_1e18_per_ohm_m_s": {"300 K": [0.0019, 0.019, 0.19, 1.7], "600 K": [0.0013, 0.013, 0.13, 1.2], "900 K": [0.00096, 0.0096, 0.096, 0.91]}, "conductivity_over_relaxation_time_by_axis_1e18_per_ohm_m_s": {"best conducting": {"300 K": [0.0028, 0.028, 0.28, 2.7], "600 K": [0.0019, 0.019, 0.19, 1.9], "900 K": [0.0015, 0.015, 0.15, 1.4]}, "second": {"300 K": [0.0016, 0.016, 0.16, 1.6], "600 K": [0.0014, 0.014, 0.14, 1.4], "900 K": [0.0011, 0.011, 0.11, 1.1]}, "third": {"300 K": [0.0014, 0.013, 0.13, 1.0], "600 K": [0.00053, 0.0053, 0.052, 0.44], "900 K": [0.00029, 0.0029, 0.029, 0.26]}}, "fermi_level_above_the_conduction_band_bottom_eV": {"300 K": [-0.19, -0.13, -0.07, 0.0], "600 K": [-0.42, -0.3, -0.18, -0.06], "900 K": [-0.67, -0.49, -0.31, -0.12]}, "conductivity_mass_in_electron_masses": {"300 K": [15, 15, 15, 16], "600 K": [22, 22, 22, 23], "900 K": [29, 29, 29, 31]}, "seebeck_mass_in_electron_masses": {"300 K": [9.8, 9.8, 9.7, 9.3], "600 K": [7.0, 7.0, 6.9, 6.6], "900 K": [5.3, 5.3, 5.3, 5.1]}, "highest_power_factor_over_relaxation_time_1e10_W_per_m_K2_s": {"300 K": 6.7, "600 K": 6.8, "900 K": 5.9}, "doping_at_that_power_factor_per_cm3": {"300 K": 1e+21, "600 K": 1e+21, "900 K": 1e+21}, "seebeck_coefficient_at_that_power_factor_microvolt_per_K": {"300 K": -196, "600 K": -237, "900 K": -254}, "gap_of_these_bands_eV": 6.57}, "structure": {"cell": {"a": 4.478, "b": 15.321, "c": 5.557, "beta": 91.59}, "sites": [["Ba", "4e", 0, 0.1666, 0.25], ["Sc", "4e", 0, 0.4272, 0.25], ["F", "4e", 0, 0.8793, 0.25], ["F", "8f", 0.0099, 0.3236, 0.0133], ["F", "8f", 0.2283, 0.4751, 0.5822]], "relaxed_in": "r²SCAN", "starting_structure": "a guess, made by putting other elements into another crystal's structure, and relaxing or resizing it with learned potentials"}, "ground_state": {"method": "r²SCAN", "program": "dft", "energy_above_hull_meV_per_atom": 32, "magnetic_order": "none"}, "notes_on_the_results": {"notes": ["The electrons are so heavy that they may hop rather than move in bands, which the calculation assumes.", "The bands have a gap of 6.57 eV, against a gap of 6.57 eV without spin–orbit coupling.", "Within 0.3 eV of their bottom, the conduction bands have minima at Γ (one valley) and at the zone-boundary point k = (0, 0, 0.5) (one valley, 0.05 eV higher). Here k is in the reciprocal axes of the conventional cell. Valleys with a barrier of under 15 meV between them count as one.", "The highest power factor is sought among the dopings of 10¹⁷ to 10²¹ per cm³ that give the coefficient the carriers' own sign, and leave the Fermi level within 0.5 eV of the gap. At 300, 600 and 900 K it is still rising at one of those limits."]}, "run_times": {"this_property": ["r²SCAN+SOC single point with band energies, 2 runs (14 atoms, 48 k-points): 18 s (bands at 50 k-points) and 40 s (bands at 74 k-points) on 16 vCPUs (Intel Xeon).", "BoltzTraP2, band interpolation and Boltzmann transport (14 atoms, 20 bands, 84 irreducible k-points): 8 s on 4 vCPUs (AMD EPYC).", "BoltzTraP2, band interpolation and search for valleys (14 atoms, 20 bands, 84 irreducible k-points): 3 s on 4 vCPUs (AMD EPYC).", "Together these used 16 vCPU-minutes."]}}